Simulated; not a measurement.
{"formula": "MnS", "space_group": "Fm-3m", "property": "the band gap as a Kohn–Sham gap plus an explicit derivative discontinuity", "method": {"name": "the GLLB-SC potential, starting from the crystal as relaxed in r²SCAN", "program": "GPAW 26.7.0", "run_in": "GLLB-SC", "in_general": "Kuisma and colleagues' potential (2010) models exact exchange, and jumps when an electron is added. It runs self-consistently on the ground state's structure, in any antiferromagnetic order, without spin–orbit coupling. Against measured gaps (Tran and Blaha's list, 2017), at measured cells, ours err by 0.35 eV without bias for 29 common s–p semiconductors. They average 0.8 eV too high for 19 wide-gap insulators, and 0.9 too low for four copper(I) compounds. GPAW gives the levels and the discontinuity, and our own scripts find the band edges. Any check in JDFTx uses pseudopotentials from an atomic solver of our own, since it can't read GPAW's files.", "caveats": ["GLLB-SC is erratic for antiferromagnets. In our tests Fe₂O₃'s gap lay 2.8 eV over the measured one, and those of MnO, Cr₂O₃, CoO and NiO 0.3 to 1.3 under."]}, "notes": ["GLLB-SC is erratic for antiferromagnets. In our tests Fe₂O₃'s gap lay 2.8 eV over the measured one, and those of MnO, Cr₂O₃, CoO and NiO 0.3 to 1.3 under. Where a second program found a gap too, that differed from GPAW's by up to 0.9 eV."], "structure": {"cell": {"a": 5.169}, "sites": [["Mn", "4a", 0, 0, 0], ["S", "4b", 0.5, 0.5, 0.5]], "relaxed_in": "r²SCAN", "starting_structure": "a measured one from the Crystallography Open Database"}, "values": {"band_gap_in_GLLB-SC_in_eV": 3.83, "excess_of_the_least_direct_gap_over_the_band_gap_in_GLLB-SC_in_eV": 0.45}, "notes_on_the_results": {"notes": ["Band gap in GLLB-SC, by GPAW, on the structure and in the magnetic order that r²SCAN gave: 3.83 eV, indirect. The least direct gap is 4.28 eV. That is in the zone of the magnetic cell, which is twice as large as the crystal's primitive cell and folds its bands.", "The Kohn–Sham levels lie 2.72 eV apart, and the derivative discontinuity raises the empty ones by 1.11 eV.", "Band gap in r²SCAN itself, by our DFT code in the ground state: 1.71 eV, indirect.", "Moments within atomic spheres in GLLB-SC: Mn 4.60 μB (r²SCAN has 4.30)."]}, "run_times": {"this_calculation": ["GPAW, GLLB-SC ground state and band-edge search (4 atoms, 196 k-points, spin-polarised): 2.6 min on 16 vCPUs (Intel Xeon)."]}}